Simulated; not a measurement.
{"material": "Pbcn W₂C(010) on Fm-3m YB₁₂(111)", "family": "joints between two conductors", "design": {"substrate": "YB12", "film": "W2C", "fit": 1}, "method": "One abrupt interface between two stoichiometric slabs in vacuum, at 0 K, with the film strained to the substrate. Indices are on the axes of each space group's standard setting. Each crystal was relaxed beforehand in r²SCAN+rVV10 in VASP. The learned potential PET-MAD ranked its faces and endings, and with D3 chose the arrangement, and but for magnetic metals and some other magnets set the film's thinning and inner displacements and each slab's far face, which DFT holds as they are. r²SCAN+rVV10 in our DFT code (PAW, 480 eV, dipole correction) relaxed up to 6 Å on each side of the interface, and the same atoms of each slab alone, for up to three pairs of endings. The values are those of the pair with the highest work of separation less the cost of its two cuts, which is the potential's less what the bare slabs gain in DFT.", "check_against_measurements": {"summary": "The works were compared with published values for 30 pairs. The 6 pairs of solid elements, whose values rest on estimated surface energies, were 0.27 J/m² off (root mean square), but the 24 of a metal on a carbide, nitride or boride, mostly measured as liquid drops and then raised by 28% (the median by which the solid metals' calculated surface energies exceed their liquids' measured surface tensions), were 1.3 J/m² too high on average, and their differences hardly beat predicting none (1.15 against 1.26 J/m²). The work functions of 41 faces, nearly all of elements, were 0.31 eV off, and 0.11 eV too low on average. Works between other compounds, and the distance, are unchecked. About a fifth of the library was added after this comparison: most of its magnets, ordered alloys and semimetals, every crystal of over 24 atoms, and those with Pr, Nd or a noble gas.", "properties": {"work of separation": {"bar": "missed, with an error in a change of 1.18 J/m², against a bar of 0.45 and 1.44 for predicting no change", "least_change_taken_as_resolved": "1.45 J/m²"}, "contact potential": {"bar": "missed, with an error in a change of 0.41 eV, against a bar of 0.30 and 0.82 for predicting no change", "least_change_taken_as_resolved": "0.45 eV"}}}, "warnings": ["Nothing tests how far the two crystals would react in time, or whether this interface could be grown. Other faces, endings or oxygen contents can give very different values."], "substrate": {"formula": "YB12", "space_group": "Fm-3m", "lattice_lengths_A": [7.488, 7.488, 7.488], "face": "(111)", "cells_in_the_ending": 1, "outer_planes_before_relaxing": "B₆, B₃ at 1.5 Å, Y at 2.2 Å, B₃ at 2.9 Å", "on_the_relaxed_bare_face": "each element's outermost atom lies at a depth of 0.0 Å for B and 2.3 Å for Y", "bare_work_function_eV": 5.21}, "film": {"formula": "W2C", "space_group": "Pbcn", "lattice_lengths_A": [4.705, 6.063, 5.194], "face": "(010)", "cells_in_the_ending": 1, "outer_planes_before_relaxing": "W₂C, W₂C at 1.6 Å", "on_the_relaxed_bare_face": "each element's outermost atom lies at a depth of 0.0 Å for C and 0.3 Å for W", "note": "The lattice lengths are the unstrained crystal's, and the bare levels the strained film's.", "bare_work_function_eV": 4.79}, "fit": "2 cells of W₂C(010) on 2 of YB₁₂(111), with [001] along [10-1], in 48.6 Å² and 126 atoms; the film is strained by +1.9% and −2.5% in the plane and +0.6% along its normal", "values": {"work_of_separation_J_per_m2": 5.1, "shortest_distance_across_A": 1.73, "contact_potential_eV": -0.41}, "standard_errors": {}, "definitions": {"work_of_separation_J_per_m2": "The energy to part the interface into two relaxed slabs, with the film still strained.", "shortest_distance_across_A": "The shortest distance between an atom of the substrate and one of the film.", "contact_potential_eV": "The film's work function less the substrate's, on the bare faces that join."}, "search": ["the learned potential PET-MAD, with D3's dispersion, relaxed 32 placings of 4 pairs of endings, and has a work of separation of 5.53 J/m² for this one", "YB₁₂ ends, before relaxing and in one cell of its face, in B₆, B₃ at 1.5 Å, Y at 2.2 Å, B₃ at 2.9 Å", "W₂C ends, before relaxing and in one cell of its face, in W₂C, W₂C at 1.6 Å"], "other_endings": ["in the same DFT with W₂C ending in W₂C, W₂C at 1.5 Å, which ranks 0.47 J/m² behind: contact potential −0.73 eV and work of separation 4.63 J/m², with a bare work function of 4.47 eV for W₂C and C–B nearest across (its joined cell's furthest atom, of C, moved 0.42 Å)", "in the same DFT with YB₁₂ ending in B₃, Y at 0.7 Å, B₃ at 1.4 Å, B₆ at 2.9 Å, which ranks 1.36 J/m² behind: contact potential +0.06 eV and work of separation 4.24 J/m², with a bare work function of 4.73 eV for YB₁₂ and C–B nearest across (its joined cell's furthest atom, of W, moved 0.27 Å)"], "bonding": "shortest distance across 1.73 Å (C–B, the film's atom first); contacts within 1.17 times their covalent radii and 0.7 Å of both atoms' shortest: C–B 6.2 per nm² at 1.73–1.76 Å, W–B 30.9 per nm² at 2.13–2.69 Å", "structure": {"cell_A": [[5.295, 0.0, 0.0], [0.0, 9.171, 0.0], [0.0, 0.0, 38.4]], "symbols": "B B B Y B B B B B B B B B B B B Y B B B B B B B B B B B B Y B B B B B B B B B B B B Y B B B B B B B B B B B B Y B B B B B B B B B B B B Y B B B B B B B B B C W W W W C C W W W W C C W W W W C C W W W W C C W W W W C C W W W W C C W W W W C C W W W W C", "substrate_atoms": 78, "positions_from_the_learned_potential_A": [[1.85, 2.0, 7.27], [2.65, 0.61, 7.27], [3.45, 1.99, 7.27], [5.29, 0.0, 7.78], [0.87, 2.57, 8.48], [5.29, 4.06, 8.48], [4.43, 2.56, 8.48], [3.5, 3.06, 9.94], [1.79, 3.06, 9.94], [4.4, 1.5, 9.93], [3.54, 0.02, 9.93], [0.89, 1.51, 9.93], [1.75, 0.02, 9.93], [4.4, 3.57, 11.39], [5.29, 2.03, 11.39], [0.89, 3.57, 11.39], [2.65, 1.53, 12.07], [3.54, 4.07, 12.78], [0.0, 1.03, 12.78], [1.75, 4.07, 12.78], [3.51, -0.0, 14.24], [1.79, -0.0, 14.24], [1.75, 3.04, 14.24], [0.89, 1.55, 14.24], [3.54, 3.04, 14.24], [4.4, 1.55, 14.24], [4.4, 0.5, 15.68], [2.67, 3.56, 15.66], [0.87, 0.55, 15.72], [0.02, 3.02, 16.37], [3.58, 1.02, 17.08], [2.69, 2.58, 17.01], [1.75, 1.11, 17.14], [0.95, 1.4, 18.81], [4.46, 1.45, 18.6], [4.54, 4.5, 18.26], [3.64, 3.03, 18.49], [0.95, 4.45, 18.71], [1.87, 2.99, 18.51], [4.5, 6.58, 7.27], [5.29, 5.2, 7.27], [0.8, 6.58, 7.27], [2.64, 4.59, 7.78], [3.51, 7.15, 8.48], [2.64, 8.65, 8.48], [1.78, 7.14, 8.48], [0.86, 7.64, 9.94], [4.44, 7.64, 9.94], [1.75, 6.09, 9.93], [0.9, 4.6, 9.93], [3.54, 6.09, 9.93], [4.39, 4.6, 9.93], [1.76, 8.16, 11.39], [2.65, 6.61, 11.39], [3.54, 8.16, 11.39], [0.0, 6.11, 12.07], [0.89, 8.65, 12.78], [2.65, 5.62, 12.78], [4.4, 8.65, 12.78], [0.86, 4.59, 14.24], [4.44, 4.59, 14.24], [4.4, 7.62, 14.24], [3.54, 6.13, 14.24], [0.89, 7.62, 14.24], [1.75, 6.13, 14.24], [1.72, 5.07, 15.72], [0.02, 8.14, 15.7], [3.5, 5.13, 15.65], [2.66, 7.63, 16.4], [0.86, 5.52, 17.17], [5.27, 7.13, 17.11], [4.37, 5.62, 17.0], [3.6, 5.93, 18.54], [1.77, 6.01, 18.64], [1.78, 9.07, 18.41], [0.91, 7.64, 18.58], [3.51, 9.15, 18.53], [4.41, 7.61, 18.63], [3.86, 5.54, 31.13], [2.13, 4.58, 30.86], [0.29, 6.51, 30.86], [4.76, 4.41, 29.49], [2.96, 6.68, 29.49], [1.21, 3.25, 29.5], [3.86, 3.25, 27.97], [0.32, 6.66, 27.96], [2.11, 4.43, 27.96], [2.96, 6.73, 26.43], [4.76, 4.37, 26.44], [1.21, 5.55, 26.42], [3.86, 5.54, 24.93], [2.11, 4.38, 24.92], [0.32, 6.71, 24.91], [4.74, 4.41, 23.38], [2.97, 6.66, 23.37], [1.21, 3.27, 23.4], [3.83, 3.23, 21.82], [0.32, 6.64, 21.85], [2.09, 4.44, 21.87], [2.92, 6.68, 20.44], [4.59, 4.56, 20.39], [1.22, 5.38, 20.13], [3.86, 0.96, 31.13], [2.13, 9.16, 30.86], [0.29, 1.92, 30.86], [4.76, 9.0, 29.49], [2.96, 2.09, 29.49], [1.21, 7.84, 29.5], [3.86, 7.84, 27.97], [0.32, 2.08, 27.96], [2.11, 9.01, 27.96], [2.96, 2.14, 26.43], [4.76, 8.95, 26.44], [1.21, 0.96, 26.42], [3.86, 0.96, 24.93], [2.12, 8.95, 24.93], [0.31, 2.14, 24.95], [4.78, 9.02, 23.37], [2.96, 2.09, 23.4], [1.21, 7.81, 23.39], [3.91, 7.88, 21.84], [0.29, 2.07, 21.99], [2.14, 9.02, 21.98], [3.02, 1.98, 20.33], [4.93, 9.03, 20.31], [1.28, 0.99, 20.43]], "relaxed_positions_A": [[1.85, 2.0, 7.27], [2.65, 0.61, 7.27], [3.45, 1.99, 7.27], [5.29, 0.0, 7.78], [0.87, 2.57, 8.48], [5.29, 4.06, 8.48], [4.43, 2.56, 8.48], [3.5, 3.06, 9.94], [1.79, 3.06, 9.94], [4.4, 1.5, 9.93], [3.54, 0.02, 9.93], [0.89, 1.51, 9.93], [1.75, 0.02, 9.93], [4.4, 3.57, 11.39], [5.29, 2.03, 11.39], [0.89, 3.57, 11.39], [2.65, 1.53, 12.07], [3.54, 4.07, 12.78], [0.0, 1.03, 12.78], [1.75, 4.07, 12.78], [3.51, 0.0, 14.24], [1.79, 0.0, 14.24], [1.75, 3.04, 14.24], [0.89, 1.55, 14.24], [3.54, 3.04, 14.24], [4.4, 1.55, 14.24], [4.4, 0.5, 15.69], [2.66, 3.56, 15.66], [0.89, 0.53, 15.72], [0.02, 3.0, 16.37], [3.58, 1.02, 17.1], [2.66, 2.58, 17.04], [1.76, 1.07, 17.13], [0.96, 1.43, 18.82], [4.47, 1.45, 18.63], [4.55, 4.49, 18.29], [3.63, 3.04, 18.49], [0.97, 4.46, 18.74], [1.87, 3.01, 18.56], [4.5, 6.58, 7.27], [5.29, 5.2, 7.27], [0.8, 6.58, 7.27], [2.64, 4.59, 7.78], [3.51, 7.15, 8.48], [2.64, 8.65, 8.48], [1.78, 7.14, 8.48], [0.86, 7.64, 9.94], [4.44, 7.64, 9.94], [1.75, 6.09, 9.93], [0.9, 4.6, 9.93], [3.54, 6.09, 9.93], [4.39, 4.6, 9.93], [1.76, 8.16, 11.39], [2.65, 6.61, 11.39], [3.54, 8.16, 11.39], [0.0, 6.11, 12.07], [0.89, 8.65, 12.78], [2.65, 5.62, 12.78], [4.4, 8.65, 12.78], [0.86, 4.59, 14.24], [4.44, 4.59, 14.24], [4.4, 7.62, 14.24], [3.54, 6.13, 14.24], [0.89, 7.62, 14.24], [1.75, 6.13, 14.24], [1.72, 5.07, 15.72], [0.02, 8.13, 15.71], [3.51, 5.13, 15.65], [2.66, 7.64, 16.43], [0.86, 5.52, 17.18], [5.28, 7.14, 17.14], [4.37, 5.62, 17.02], [3.62, 5.91, 18.57], [1.79, 6.02, 18.65], [1.81, 9.09, 18.48], [0.91, 7.65, 18.63], [3.53, 9.16, 18.57], [4.42, 7.6, 18.67], [3.86, 5.52, 31.17], [2.13, 4.56, 30.89], [0.29, 6.49, 30.89], [4.76, 4.39, 29.52], [2.95, 6.65, 29.53], [1.21, 3.23, 29.53], [3.85, 3.23, 28.0], [0.31, 6.64, 28.0], [2.1, 4.4, 28.0], [2.96, 6.7, 26.47], [4.75, 4.34, 26.47], [1.21, 5.52, 26.45], [3.86, 5.53, 24.97], [2.11, 4.36, 24.95], [0.31, 6.69, 24.95], [4.73, 4.4, 23.42], [2.98, 6.64, 23.4], [1.2, 3.24, 23.44], [3.82, 3.21, 21.81], [0.31, 6.62, 21.92], [2.1, 4.42, 21.95], [2.9, 6.63, 20.45], [4.66, 4.55, 20.42], [1.21, 5.42, 20.18], [3.86, 0.94, 31.17], [2.13, 9.14, 30.89], [0.29, 1.9, 30.89], [4.76, 8.97, 29.52], [2.95, 2.07, 29.53], [1.21, 7.81, 29.53], [3.85, 7.81, 28.0], [0.31, 2.06, 28.0], [2.1, 8.99, 28.0], [2.96, 2.12, 26.47], [4.75, 8.93, 26.47], [1.21, 0.94, 26.45], [3.86, 0.94, 24.97], [2.12, 8.92, 24.97], [0.3, 2.12, 24.97], [4.77, 9.0, 23.39], [2.96, 2.06, 23.39], [1.22, 7.8, 23.43], [3.9, 7.85, 21.86], [0.28, 2.06, 22.01], [2.15, 8.99, 22.01], [2.96, 1.94, 20.33], [4.9, 9.02, 20.36], [1.25, 0.97, 20.47]], "largest_force_eV_per_A": 0.052}, "run_times": ["structure search with the learned potential PET-MAD and D3 (126 atoms): 413 s on 16 vCPUs (AMD EPYC).", "r²SCAN+rVV10 relaxation of a slab in our DFT code, 7 runs (48 to 126 atoms): 33 to 371 s each on 16 vCPUs (AMD EPYC, Intel Xeon).", "r²SCAN+rVV10 single point of a slab in our DFT code, 7 runs (48 to 126 atoms): 22 to 178 s each on 16 vCPUs (AMD EPYC, Intel Xeon)."]}